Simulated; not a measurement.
{"formula": "C4H9NO3", "space_group": "P2_12_12_1", "property": "orbital make-up of the electronic states", "method": {"name": "r²SCAN+rVV10, with Löwdin's projections of the states", "program": "our DFT code", "known_error": "In our tests on 61 crystals, our DFT code and VASP agreed within 0.05 eV on a centre and 1 point on a share nine times in ten, but another choice of orbitals often changes a share by 10 to 60% of itself, and typically moves a centre by 0.1 eV, or by 0.3 for an early metal's d and 0.7 for a metal's p."}, "notes": ["Our DFT code projects the states on free atoms' orbitals, made orthogonal by Löwdin's method, and our own script averages over energy, so counts and shares are approximate.", "A shell's centre is the mean energy of the middle 80% of its filled states, over all its element's atoms, and its marks are the means around their 10% and 90% points. Its count includes its share of the bonds, so a formally empty shell has one too.", "What a shell has below the lowest energy that is counted, as in the 2s bands of N, O and F, is left out, so its count can be short.", "Energies are from the valence-band top, and states are counted down to −12 eV. A shell may have gaps between its marks, so its centre is a mean and needn't be a level. Weight in a distant band can pull a mark far out, and the centre too.", "The shares of the highest filled and the lowest empty state are means over any states that are degenerate with them. Those within 0.3 eV can differ, since a flatter band nearby can outweigh that state.", "The rest of the states lies in shells that aren't named, such as most elements' outer s, or in no orbital, as between the atoms.", "The remaining notes are on the crystal's structure and ground state.", "In a crystal of molecules, the gap in r²SCAN+rVV10 was typically 35 to 45% narrower than by G₀W₀ in our tests."], "values": {"filled_shells": {"C 2p": {"electrons_per_atom": 2.6, "centre_eV": -5.02, "lower_mark_eV": -8.7, "upper_mark_eV": -2.2}, "H 1s": {"electrons_per_atom": 0.6, "centre_eV": -5.66, "lower_mark_eV": -9.4, "upper_mark_eV": -2.4}, "O 2p": {"electrons_per_atom": 4.7, "centre_eV": -3.03, "lower_mark_eV": -7.4, "upper_mark_eV": -0.4}, "N 2p": {"electrons_per_atom": 3.9, "centre_eV": -6.92, "lower_mark_eV": -9.0, "upper_mark_eV": -3.5}}, "shares_within_0.3_eV_of_the_valence_band_top_percent": {"O 2p": 75, "C 2p": 14, "H 1s": 5, "N 2p": 1, "the rest": 5}, "shares_within_0.3_eV_of_the_conduction_band_bottom_percent": {"C 2p": 50, "O 2p": 30, "H 1s": 9, "N 2p": 1, "the rest": 11}, "shares_of_the_highest_filled_state_percent": {"O 2p": 72, "C 2p": 15, "H 1s": 6, "N 2p": 2, "the rest": 5}, "shares_of_the_lowest_empty_state_percent": {"C 2p": 48, "O 2p": 27, "H 1s": 9, "the rest": 15}}, "structure": {"cell": {"a": 6.381, "b": 7.97, "c": 10.561}, "sites": [["C", "4a", 0.0282, 0.1933, 0.2615], ["C", "4a", 0.1, 0.0008, 0.6474], ["C", "4a", 0.1261, 0.2252, 0.1311], ["C", "4a", 0.2053, 0.059, 0.0776], ["H", "4a", -0.0004, 0.269, 0.0693], ["H", "4a", 0.035, 0.4215, 0.8728], ["H", "4a", 0.0548, 0.1902, 0.5126], ["H", "4a", 0.105, 0.7067, 0.8593], ["H", "4a", 0.0787, 0.967, 0.085], ["H", "4a", 0.1238, 0.0007, 0.7498], ["H", "4a", 0.1523, 0.2575, 0.6514], ["H", "4a", 0.2393, 0.0752, 0.9768], ["H", "4a", 0.2403, 0.4468, 0.1663], ["O", "4a", 0.1341, 0.2264, 0.359], ["O", "4a", 0.1544, 0.6327, 0.2379], ["O", "4a", 0.205, 0.6602, 0.6347], ["N", "4a", 0.0456, 0.1754, 0.6107]], "relaxed_in": "r²SCAN+rVV10", "starting_structure": "a measured one from the Crystallography Open Database"}, "ground_state": {"method": "r²SCAN+rVV10", "program": "our DFT code", "energy_above_hull_meV_per_atom": 111, "magnetic_order": "none"}, "run_times": {"this_property": ["Our DFT code, r²SCAN+rVV10 single point with density of states (68 atoms, 48 k-points, 378-point k-mesh for the density of states): 91 s on 16 vCPUs (AMD EPYC)."]}}